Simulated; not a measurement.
{"title": "Self-diffusion of Nb in NbSi₂, by Nb vacancies", "series": ["Guests in NbSi₂, on the Nb site"], "method": "Plane-wave PAW DFT in our DFT code, in a neutral periodic cell of the ideal crystal, of fixed size, at 0 K, with no zero-point energy or spin–orbit coupling. The learned potential PET-OMat-S 1.0 proposed starting structures, and gives none of the values. r²SCAN relaxed them with quicker settings: a 2×2×2 k-mesh, a smearing of 0.2 eV, coarser grids, larger cores for a host's late metals, and plane waves that fade out around 390 eV. r²SCAN's energies are single points at those structures, on a 5×5×5 mesh (interpolated from a coarser one) with that cutoff at 390 eV and a search for lower electronic and magnetic states, and are extrapolated from a smearing of 0.1 eV to none. PBEsol, RPBE and optB86b-vdW gave single points on the coarse mesh, with spin only where r²SCAN has moments and with those structures stretched to each one's own lattice, and take r²SCAN's correction for the mesh.", "search": "The potential found 14 forms and tried 62 paths between them. r²SCAN then made 16 relaxations, screened the saddles that could matter by single points, and made 7 climbing-image elastic bands, from bent starts. No saddle's vibrations were calculated. Each converged hop of the kept search was then counted for every like atom near it, marked or not, even where that leaves two unmarked ones on wrong sites. The search allows one vacancy, within 5.9 Å of the guest, and at most one host atom on a wrong site, so it leaves out clusters of vacancies. This is diffusion through the perfect lattice, while in a real film grain boundaries are often much faster.", "definitions": "The guest is one marked atom of the host's. The migration barrier is the highest saddle of the lowest path found on which the guest can travel without end, over the defect's lowest form. The activation energy also has the cost of making the vacancy. A removed host atom goes to a reservoir at either of two limits. Each is where the host meets that pure element (body-centred cubic Nb; diamond-cubic Si) or, if that comes first, where the other element's vacancies cost nothing. Each method has its own limits, which are named as in r²SCAN. These are outer bounds, which ignore antisites, the host's other compounds and any that the guest would form. A relaxation volume is by how much the defect would swell the crystal at a fixed shape (which the bulk modulus also assumes), and directions are on the conventional cell's three axes.", "known_errors": "Against measurements, the main method's activation energies with equilibrium vacancies, taken at a pure element's chemical potential or midway between the two and not at these records' narrower limits, were 51% off on average (2.25 eV, and at worst 101% too high, for Mo in MoSi₂) for 10 cases in TiC, ZrC, NbC, NiAl, MoSi₂, TiSi₂, CoSi₂ and TiN, and 9 were too high. That misses our mark for the values. The other functionals erred alike. The cell's size and the search's limits explain a part. The rest, which wasn't tested, is probably that real samples are off stoichiometry, and diffuse by clusters of defects or along boundaries. So diffusion in a real film may be many decades faster. The barrier wasn't checked apart from the other terms. In tests, a final mesh 1.6 times as dense moved 9 barriers by 0.01 eV on average (0.4% of their size, and 0.03 eV at most), and 21 vacancies' formation energies by 0.03 eV on average (1.4% of their size, and 0.13 eV at most). Cells of twice the size moved 14 barriers by 0.09 eV on average (3.0% of their size, and 0.39 eV at most), and 12 vacancies' formation energies by 0.07 eV on average (2.3% of their size, and 0.29 eV at most). VASP in our DFT code's place moved 7 barriers by 0.01 eV on average (0.3% of their size, and 0.02 eV at most), and 4 vacancies' formation energies by 0.01 eV on average (0.3% of their size, and 0.02 eV at most). The search can miss a lower path or form. Of 53 routes that a test searched again, twice as hard and with other potentials, 4 ended with a saddle or a resting form over 0.1 eV lower, and 2 with one that much higher, by up to 23% of the barrier. ", "doubts": ["Some of these results are doubtful; see the notes after them."], "host": {"name": "NbSi₂", "structure": "CrSi₂ type", "space_group": "P6_222 (180)", "r²SCAN lattice constants, Å": [4.795, 4.795, 6.582], "r²SCAN bulk modulus, GPa": 185, "supercell": "162 sites, at least 13.16 Å from their images", "formation energy, eV per atom": {"r²SCAN": -0.54, "PBEsol": -0.66, "RPBE": -0.53, "optB86b-vdW": -0.53}, "r²SCAN mean Bader charges, e": {"Nb": 0.9, "Si": -0.45}, "r²SCAN chemical potentials, in eV from the pure elements'": {"Nb-rich": {"Nb": 0.0, "Si": -0.8}, "Si-rich": {"Nb": -1.61, "Si": 0.0}}}, "values": {"migration barrier, eV": {"r²SCAN": 4.72, "PBEsol": 4.77, "RPBE": 4.5, "optB86b-vdW": 4.57}, "vacancy's formation energy, eV": {"against pure Nb": {"r²SCAN": 3.97, "PBEsol": 3.84, "RPBE": 3.58, "optB86b-vdW": 3.65}, "Nb-rich": {"r²SCAN": 3.97, "PBEsol": 3.84, "RPBE": 3.58, "optB86b-vdW": 3.65}, "Si-rich": {"r²SCAN": 2.36, "PBEsol": 1.87, "RPBE": 2.0, "optB86b-vdW": 2.05}}, "activation energy with equilibrium vacancies, eV": {"Nb-rich": {"r²SCAN": 8.69, "PBEsol": 8.61, "RPBE": 8.08, "optB86b-vdW": 8.21}, "Si-rich": {"r²SCAN": 7.08, "PBEsol": 6.64, "RPBE": 6.5, "optB86b-vdW": 6.62}}, "directions": "That barrier is for travel in all three dimensions.", "agreement": "r²SCAN, PBEsol, RPBE and optB86b-vdW put the migration barrier from 4.50 to 4.77 eV, a spread of 6% of r²SCAN's value."}, "rates": {"about": "Each is log₁₀ of a rate in s⁻¹, as ν exp(−E/kT) with that functional's energy. ν is 4.8 THz, the frequency in a sine-shaped well of the limiting hop's r²SCAN height, length and mass. That leaves out the entropy and the number of equivalent hops, which can add two or more decades, and an error of 0.1 eV is 0.75 decades at 400 °C.", "one vacancy's passages over the highest saddle": {"100 °C": {"r²SCAN": -51.1, "PBEsol": -51.7, "RPBE": -48.1, "optB86b-vdW": -49.0}, "400 °C": {"r²SCAN": -22.7, "PBEsol": -23.0, "RPBE": -21.0, "optB86b-vdW": -21.5}, "800 °C": {"r²SCAN": -9.5, "PBEsol": -9.7, "RPBE": -8.5, "optB86b-vdW": -8.8}}}, "the lowest form, in r²SCAN": {"form": "The guest is on a site of Nb, 0.03 Å from its centre. Empty site: Nb (4.7 Å from the guest).", "guest's nearest atoms' distances, Å": {"Si": [2.61, 2.62, 2.62, 2.65, 2.74, 2.74, 2.74, 2.82, 2.85, 2.85], "Nb": [3.23, 3.24, 3.24, 3.27]}, "guest's Bader charge, e": 0.92, "guest's Bader volume, Å³": 13.8, "guest's moment, μB": 0.0, "relaxation volume, Å³": -4.5, "atoms around the guest (x y z from it, Å)": "Si 1.25 -0.67 -2.19; Si -1.24 -0.67 2.20; Si 1.27 0.64 2.20; Si -1.31 0.67 -2.20; Si -2.39 -1.34 0.02; Si 2.42 1.30 0.01; Si 2.40 -1.33 0.01; Si 0.01 2.82 0.01; Si -2.47 1.41 -0.06; Si 0.02 -2.85 0.02; Nb -1.18 2.05 2.21; Nb 1.22 2.06 -2.18; Nb -1.19 -2.08 -2.18; Nb 1.21 -2.09 2.20"}, "the highest saddle, in r²SCAN": {"on a hop in which": "an atom of Nb moves 3.31 Å", "that atom's nearest atoms' distances, Å": {"Si": [2.39, 2.39, 2.56, 2.57, 2.75, 2.76]}, "guest's nearest atoms' distances, Å": {"Si": [2.55, 2.6, 2.6, 2.61, 2.72, 2.73, 2.76, 2.77, 2.84, 2.9], "Nb": [3.24, 3.25, 3.26]}, "guest's Bader charge, e": 0.87, "guest's Bader volume, Å³": 13.9, "guest's moment, μB": 0.0, "relaxation volume, Å³": 4.7, "atoms around the guest (x y z from it, Å)": "Si 1.73 0.46 1.81; Si 1.25 -0.66 -2.18; Si -1.28 0.65 -2.17; Si -1.36 -0.73 2.11; Si -0.09 2.72 0.12; Si -2.32 1.44 0.06; Si -2.42 -1.34 -0.02; Si 2.42 -1.35 -0.01; Si -0.01 -2.84 0.02; Si 2.52 1.44 -0.14; Nb 1.18 2.07 -2.19; Nb -1.20 -2.08 -2.18; Nb 1.18 -2.06 2.23; Nb -0.03 1.10 3.30"}, "path": {"about": "Energies here are r²SCAN's with the quicker settings, over form A, which is the lowest with the final ones. These hops can be repeated without end, and each round advances the guest by 2.19 Å along [0 0 1] on average.", "forms": {"A": {"energy, eV": 0.0, "form": "The guest is on a site of Nb, 0.03 Å from its centre. Empty site: Nb (4.7 Å from the guest)."}, "B": {"energy, eV": -0.01, "form": "The guest is on a site of Nb, 0.03 Å from its centre. Empty site: Nb (3.3 Å from the guest)."}, "C": {"energy, eV": -0.01, "form": "The guest is on a site of Nb, 0.0 Å from its centre. Empty site: Nb (5.0 Å from the guest)."}, "D": {"energy, eV": 0.0, "form": "The guest is on a site of Nb, 0.01 Å from its centre. Empty site: Nb (4.8 Å from the guest)."}}, "hops": [{"from": "B", "to": "C", "in which": "an atom of Nb moves 3.31 Å", "top, eV": 4.79}, {"from": "C", "to": "A", "in which": "an atom of Nb moves 3.31 Å", "top, eV": 4.79}, {"from": "A", "to": "D", "in which": "an atom of Nb moves 3.31 Å", "top, eV": 4.79}, {"from": "D", "to": "B", "in which": "an atom of Nb moves 3.31 Å", "top, eV": 4.79}, {"from": "B", "to": "B", "in which": "the guest moves 3.31 Å", "top, eV": 4.79}]}, "notes_on_the_results": {"doubts": ["A host atom's hop limits the path, and atoms can take wrong sites well under its top. Cycles with two host atoms on wrong sites weren't tried, so the barrier is an upper bound."]}, "run_times": ["r²SCAN relaxation of the perfect supercell, in our DFT code (162 atoms): 75 s on 16 vCPUs (AMD EPYC).", "r²SCAN single points at the full cutoff, on the fine mesh with a search for lower electronic states, and on the coarse mesh, in our DFT code, 9 runs (161 to 162 atoms): 32 to 49 s each on one H100.", "single points in PBEsol, RPBE, optB86b-vdW, in our DFT code, 3 runs (161 to 162 atoms): 13 to 38 s each on one H100.", "relaxations of a reference crystal or molecule in each functional, in our DFT code, 6 runs (1 to 9 atoms): 5 to 38 s each on 8 vCPUs (AMD EPYC).", "a search for forms and paths with the learned potential PET-OMat-S 1.0, which only proposes structures (161 atoms): 845 s on 8 vCPUs (AMD EPYC).", "a stretch of the search for the lowest path, which is many r²SCAN relaxations and elastic bands, in our DFT code (161 atoms): 367 s on one H100.", "the sharing of converged hops among like atoms, with no DFT: 7 s on 4 vCPUs (AMD EPYC).", "a search for single sites' forms with the learned potential PET-OMat-S 1.0, which only proposes structures (161 atoms): 411 s on 4 vCPUs (AMD EPYC).", "r²SCAN relaxations of one site, in our DFT code (161 atoms): 396 s on 8 vCPUs (AMD EPYC)."]}